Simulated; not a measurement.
{"formula": "LiScPd2", "space_group": "P4/mmm", "property": "relaxed structure and formation energy", "method": {"name": "r²SCAN", "program": "dft", "known_error": "On alloys and other crystals with few anions or none in our tests, it missed measured formation enthalpies by 0.05 eV per atom and volumes by 1.5% on average. Its competing phases and elements may have used any of our builds. Put on one zero, their energies agreed within 0.13 meV per atom in nine of ten, but about one magnetic run in fifty ended in another state."}, "notes": ["A learned potential took the relaxation's first steps, and DFT finished it. No distortion of lower symmetry was looked for, except any that an order of spins or orbitals brings, so the crystal may be unstable against one.", "The hull is built from a list of measured and predicted phases of these elements, in the same method. Most of those were relaxed by a learned potential and then loosely by DFT, which in a few left the potential's cell as it was.", "In our tests the cohesive energies of 22 transition metals missed by 0.4 eV per atom on average, and a compound carries its elements' errors in proportion.", "The states at the Fermi level are averaged over about 0.1 eV."], "caution": "Some of these results are doubtful; see the notes after them.", "values": {"formation_energy_eV_per_atom": -0.744, "energy_above_hull_meV_per_atom": 0, "cohesive_energy_eV_per_atom": 4.2, "band_gap_eV": 0.0, "states_at_fermi_level_per_eV_per_atom": 0.33, "unenhanced_sommerfeld_coefficient_mJ_per_K2_per_mol_of_atoms": 0.78, "density_g_per_cm3": 7.05, "volume_Å3_per_atom": 15.59, "magnetic_order": "none", "dimensions_of_bonding": 3, "is_polar": false, "nearest_neighbours_Å": {"Li–Pd": 2.7, "Sc–Pd": 2.77}, "neighbours": {"Li": "8 Pd at 2.70 Å and 2 Sc at 2.94 Å", "Sc": "8 Pd at 2.77 Å, 2 Li at 2.94 Å and 4 Sc at 3.26 Å", "Pd": "4 Li at 2.70 Å, 4 Sc at 2.77 Å and 2 Pd at 2.81 and 3.08 Å"}, "shortest_distances_of_other_pairs_Å": {"Li–Li": 3.26}, "lowest_mixture_of_other_formulas": [{"formula": "Li2ScPd2", "space_group": "I4/mmm", "share_of_atoms": 0.417, "formation_energy_eV_per_atom": -0.596, "structure_is_by_analogy": true}, {"formula": "LiSc2Pd5", "space_group": "Pbam", "share_of_atoms": 0.333, "formation_energy_eV_per_atom": -0.843, "structure_is_by_analogy": true}, {"formula": "LiSc2Pd3", "space_group": "P4/mmm", "share_of_atoms": 0.25, "formation_energy_eV_per_atom": -0.799, "structure_is_from": "Alexandria"}], "energy_above_that_mixture_meV_per_atom": -15}, "structure": {"cell": {"a": 3.256, "c": 5.884}, "sites": [["Li", "1a", 0, 0, 0], ["Sc", "1b", 0, 0, 0.5], ["Pd", "2h", 0.5, 0.5, 0.2384]], "relaxed_in": "r²SCAN", "before_relaxation": {"source": "a calculated one from the Alexandria database", "space_group": "P4/mmm", "cell": {"a": 3.299, "c": 5.856}, "sites": [["Li", "1a", 0, 0, 0], ["Sc", "1b", 0, 0, 0.5], ["Pd", "2h", 0.5, 0.5, 0.2401]]}}, "notes_on_the_results": {"notes": ["The formation energy is relative to bcc Li, hcp Sc (ferromagnetic in r²SCAN, unlike the real metal; the moments lower that metal by about 40 meV per Sc atom) and fcc Pd (ferromagnetic in r²SCAN, unlike the real metal; the moments lower that metal by about 10 meV per Pd atom).", "Learned potentials relaxed some other structures of this formula and put them higher, and DFT didn't calculate them, so one may still be lower. The nearest is in space group Fm-3m, and is estimated to lie about 15 meV per atom higher.", "The relaxed crystal is itself among the listed phases, one from Alexandria.", "No lower state came from starting with parallel spins."]}, "run_times": {"relaxation_and_ground_state": ["The learned potential PET-MAD, first guess at the structure, which DFT may not use (4 atoms): 11 s on 4 vCPUs (Intel Xeon).", "r²SCAN single point, 4 runs (4 atoms): from 5 s (150 k-points, spin-polarised) to 9 s (486 k-points, spin-polarised, light settings) on 4 vCPUs (Intel Xeon), summing to 26 s.", "r²SCAN relaxation, 2 runs (4 atoms, 6 steps): 12 s (576 k-points) and 1.9 min (3,200 k-points) on 4 vCPUs.", "r²SCAN single point with band energies (4 atoms, 720 k-points, bands at 292 k-points): 9 s on 4 vCPUs (Intel Xeon).", "Together these used 11 vCPU-minutes."]}}